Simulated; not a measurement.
{"formula": "ZrTeSe", "space_group": "C2/m", "property": "electric field gradients and quadrupole couplings", "method": {"name": "r²SCAN+rVV10", "program": "dft", "known_error": "In our tests on 74 crystals, 83 quadrupole couplings of various elements lay typically 10% from the measured ones, and within 25% four times in five, though small ones can be far off."}, "notes": ["The gradients are for atoms at rest. Vzz is the tensor's principal value of largest size. A coupling is the size of eQVzz/h, for the isotope's tabulated quadrupole moment Q (Stone, IAEA, INDC(NDS)-0833, 2021).", "Spin–orbit coupling is left out, which can move the gradients at and beside Te. In our tests it moved some heavy elements' by next to nothing, and Bi's in Bi₂Se₃ by over half."], "caution": "Some of these results are doubtful; see the notes after them.", "structure": {"cell": {"a": 14.505, "b": 3.894, "c": 6.737, "beta": 115.69}, "sites": [["Zr", "4i", 0.2497, 0, 0.259], ["Te", "4i", 0.1119, 0, 0.7909], ["Se", "4i", 0.3667, 0, 0.6963]], "relaxed_in": "r²SCAN+rVV10", "starting_structure": "a calculated one from the Alexandria database"}, "values": {"sites": {"Zr": {"Vzz_1e21_V_per_m2": -2.86, "asymmetry": 0.22, "Vzz_axis": "at 56° to its shortest bond (to Se)", "isotope": "91Zr", "quadrupole_coupling_size_MHz": 12.2, "highest_NQR_line_MHz": 3.62}, "Te": {"Vzz_1e21_V_per_m2": -4.52, "asymmetry": 0.83}, "Se": {"Vzz_1e21_V_per_m2": 2.1, "asymmetry": 0.34}}}, "ground_state": {"method": "r²SCAN+rVV10", "program": "dft", "energy_above_hull_meV_per_atom": 3, "magnetic_order": "none"}, "notes_on_the_results": {"notes": ["At Te and Se, a coarser mesh of k-points may change the gradient by up to a quarter, or by 0.04 × 10²¹ V/m² where it is small.", "Where the asymmetry is near 1, Vzz's sign and axis say little.", "The remaining notes are on the crystal's structure and ground state.", "The ground state's bands, in r²SCAN+rVV10, touch or overlap only slightly, and that functional can close a real gap.", "Spin–orbit coupling takes the ground state's density of states at the Fermi level from 0.04 to 0.07 per eV per atom."]}, "run_times": {"this_property": ["r²SCAN+rVV10 single point with electric field gradients, 2 runs (6 atoms): 16 s (1,296 k-points) and 22 s (2,304 k-points) on 16 vCPUs (AMD EPYC)."]}}